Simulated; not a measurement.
{"formula": "Y3Ni3Ga", "space_group": "Cmcm", "property": "orbital make-up of the electronic states", "method": {"name": "r²SCAN, with Löwdin's projections of the states", "program": "our DFT code", "known_error": "In our tests on 61 crystals, our DFT code and VASP agreed within 0.05 eV on a centre and 1 point on a share nine times in ten, but another choice of orbitals often changes a share by 10 to 60% of itself, and typically moves a centre by 0.1 eV, or by 0.3 for an early metal's d and 0.7 for a metal's p."}, "notes": ["Our DFT code projects the states on free atoms' orbitals, made orthogonal by Löwdin's method, and our own script averages over energy, so counts and shares are approximate.", "A shell's centre is the mean energy of the middle 80% of its filled states, over all its element's atoms, and its marks are the means around their 10% and 90% points. Its count includes its share of the bonds, so a formally empty shell has one too.", "Energies are from the Fermi level, and states are counted down to −12 eV, or −17 for Y 4d, Ga 4s and Ga 4p. A shell may have gaps between its marks, so its centre is a mean and needn't be a level. Weight in a distant band can pull a mark far out, and the centre too.", "Densities of states are of both spins, and are converged to about 5%, except beside narrow peaks and in dips. Those at the Fermi level are averaged over about 0.1 eV, so beside a steep edge they take in its tail.", "The rest of the states lies in shells that aren't named, such as most elements' outer s, or in no orbital, as between the atoms. Most metals' empty p shells aren't projected on, so their neighbours' counts and shares take in part of that weight.", "The d shell of Y is wide enough to take in part of the neighbours' states, so its weight in the filled states and at the Fermi level can be too high."], "values": {"filled_shells": {"Y 4d": {"electrons_per_atom": 2.1, "centre_eV": -2.07, "lower_mark_eV": -4.5, "upper_mark_eV": -0.3}, "Ni 3d": {"electrons_per_atom": 8.9, "centre_eV": -1.96, "lower_mark_eV": -2.8, "upper_mark_eV": -1.0}, "Ga 4s": {"electrons_per_atom": 1.2, "centre_eV": -6.96, "lower_mark_eV": -8.0, "upper_mark_eV": -3.1}, "Ga 4p": {"electrons_per_atom": 2.6, "centre_eV": -2.63, "lower_mark_eV": -4.7, "upper_mark_eV": -0.3}}, "states_at_the_fermi_level_per_eV_per_atom": 0.72, "mean_states_per_eV_per_atom_in_ranges_from_the_fermi_level": {"−1.5 to 0 eV": 0.97, "−0.3 to 0 eV": 0.8, "0 to 0.3 eV": 0.68, "0 to 1.5 eV": 0.82}, "shares_at_the_fermi_level_percent": {"Y 4d": 39, "Ni 3d": 32, "Ga 4p": 16, "the rest": 12}, "states_at_the_fermi_level_per_eV_per_atom_of_its_element": {"Y 4d": 0.65, "Ni 3d": 0.54, "Ga 4s": 0.017, "Ga 4p": 0.82}}, "structure": {"cell": {"a": 4.097, "b": 9.845, "c": 13.116}, "sites": [["Y", "4c", 0, 0.0026, 0.25], ["Y", "8f", 0, 0.2866, 0.1035], ["Ni", "4c", 0, 0.7023, 0.25], ["Ni", "8f", 0, 0.4238, 0.5888], ["Ga", "4a", 0, 0, 0]], "relaxed_in": "r²SCAN", "starting_structure": "a calculated one from the Alexandria database"}, "ground_state": {"method": "r²SCAN", "program": "our DFT code", "energy_above_hull_meV_per_atom": 10, "magnetic_order": "none"}, "notes_on_the_results": {"notes": ["Within 1.5 eV of the Fermi level the density of states, per eV and atom and averaged over about 0.1 eV, is highest (1.91) at the lower end of that range. Within 1.5 eV of the Fermi level it is lowest (0.62) at +1.15 eV."]}, "run_times": {"this_property": ["Our DFT code, r²SCAN single point with density of states (14 atoms, 243 k-points, 1,445-point k-mesh for the density of states): 55 s on 16 vCPUs (AMD EPYC)."]}}